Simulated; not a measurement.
{"formula": "SrIrSn2Ge", "space_group": "I4mm", "property": "relaxed structure and formation energy", "method": {"name": "r²SCAN", "program": "dft", "known_error": "On alloys and other crystals with few anions or none in our tests, it missed measured formation enthalpies by 0.05 eV per atom and volumes by 1.5% on average. Its competing phases and elements may have used any of our builds. Put on one zero, their energies agreed within 0.13 meV per atom in nine of ten, but about one magnetic run in fifty ended in another state."}, "notes": ["A learned potential took the relaxation's first steps, and DFT finished it. No distortion of lower symmetry was looked for, except any that an order of spins or orbitals brings, so the crystal may be unstable against one.", "The values with spin–orbit coupling rest on a further run, with no atom moved. All the others leave it out.", "The hull is built from a list of measured and predicted phases of these elements, in the same method. Most of those were relaxed by a learned potential and then loosely by DFT, which in a few left the potential's cell as it was.", "In our tests the cohesive energies of 22 transition metals missed by 0.4 eV per atom on average, and a compound carries its elements' errors in proportion.", "The states at the Fermi level are averaged over about 0.1 eV.", "The formation energy is relative to fcc Sr (ferromagnetic in r²SCAN, unlike the real metal; the moments lower that metal by about 8 meV per Sr atom), fcc Ir, grey Sn and diamond Ge.", "Our list of phases has no other structure of this formula, so none was compared.", "r²SCAN puts grey tin, the reference for Sn, about 0.1 eV per atom too far below white tin, the metal (against the real difference in Mehl et al., arXiv:2010.07168). So a metal's formation energy can be about 0.1 eV too high for each Sn atom, as our fit to measured intermetallics also finds, with a wide scatter. That changes its energy above the hull only where elemental Sn is a competing phase."], "values": {"formation_energy_eV_per_atom": -0.542, "energy_above_hull_meV_per_atom": 9, "cohesive_energy_eV_per_atom": 4.41, "band_gap_eV": 0.0, "states_at_fermi_level_per_eV_per_atom": 0.38, "unenhanced_sommerfeld_coefficient_mJ_per_K2_per_mol_of_atoms": 0.9, "density_g_per_cm3": 8.2, "volume_Å3_per_atom": 23.91, "magnetic_order": "none", "formation_energy_with_spin_orbit_eV_per_atom": -0.534, "band_gap_with_spin_orbit_eV": 0.0, "states_at_fermi_level_with_spin_orbit_per_eV_per_atom": 0.39, "dimensions_of_bonding": 3, "is_polar": true, "nearest_neighbours_Å": {"Ir–Ge": 2.36, "Ir–Sn": 2.64, "Sr–Ge": 3.43}, "neighbours": {"Sr": "4 Ge at 3.43 Å, 8 Sn (4 at 3.52 and 4 at 3.63 Å) and 4 Ir at 3.68 Å", "Ir": "1 Ge at 2.36 Å, 4 Sn at 2.64 Å and 4 Sr at 3.68 Å", "Sn": "2 Ir at 2.64 Å (126° apart), 2 Ge at 2.98 Å, 4 Sn at 3.33 Å and 4 Sr (2 at 3.52 and 2 at 3.63 Å) [distorted cuboctahedron]", "Ge": "1 Ir at 2.36 Å, 4 Sn at 2.98 Å and 4 Sr at 3.43 Å"}, "lowest_mixture_of_other_formulas": [{"formula": "Sr3Ir4Sn13", "space_group": "Pm-3n", "share_of_atoms": 0.444, "formation_energy_eV_per_atom": -0.455, "structure_is_from": "the Materials Project"}, {"formula": "SrIrGe3", "space_group": "I4mm", "share_of_atoms": 0.222, "formation_energy_eV_per_atom": -0.576, "structure_is_from": "the Materials Project"}, {"formula": "SrSn2", "space_group": "P6_3mc", "share_of_atoms": 0.167, "formation_energy_eV_per_atom": -0.604, "structure_is_by_analogy": true}, {"formula": "SrIr2Ge2", "space_group": "I4/mmm", "share_of_atoms": 0.167, "formation_energy_eV_per_atom": -0.721, "structure_is_from": "the Materials Project"}], "energy_above_that_mixture_meV_per_atom": 9}, "structure": {"cell": {"a": 4.714, "c": 10.757}, "sites": [["Sr", "2a", 0, 0, 0], ["Ir", "2a", 0, 0, 0.3542], ["Sn", "4b", 0, 0.5, 0.2436], ["Ge", "2a", 0, 0, 0.5735]], "relaxed_in": "r²SCAN", "before_relaxation": {"source": "a calculated one from the Open Quantum Materials Database", "space_group": "I4mm", "cell": {"a": 4.761, "c": 10.794}, "sites": [["Sr", "2a", 0, 0, 0], ["Ir", "2a", 0, 0, 0.3549], ["Sn", "4b", 0, 0.5, 0.2439], ["Ge", "2a", 0, 0, 0.5754]]}}, "notes_on_the_results": {"notes": ["No lower state came from starting with parallel or opposed spins."]}, "run_times": {"relaxation_and_ground_state": ["The learned potential PET-MAD, first guess at the structure, which DFT may not use (5 atoms): 17 s on 4 vCPUs (AMD EPYC).", "r²SCAN single point, 7 runs: from 7 s (5 atoms, 75 k-points, spin-polarised) to 17 s (10 atoms, 128 k-points, spin-polarised, light settings) on 4 vCPUs (AMD EPYC), summing to 85 s.", "r²SCAN single point (10 atoms, 128 k-points, spin-polarised, light settings): 10 s on 16 vCPUs (AMD EPYC).", "r²SCAN relaxation (5 atoms, 400 k-points, 5 steps): 16 s on 4 vCPUs (AMD EPYC).", "r²SCAN single point with band energies (5 atoms, 400 k-points, bands at 172 k-points): 24 s on 4 vCPUs (AMD EPYC).", "r²SCAN single point with density of states (5 atoms, 147 k-points, 1,176-point k-mesh for the density of states): 15 s on 4 vCPUs (AMD EPYC).", "r²SCAN+SOC single point with density of states (5 atoms, 147 k-points, 1,176-point k-mesh for the density of states): 16 s on 16 vCPUs (AMD EPYC).", "Together these used 17 vCPU-minutes."]}}